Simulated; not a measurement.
{"formula": "Ca3BiO3Cl3", "space_group": "Pnma", "property": "relaxed structure and formation energy", "method": {"name": "r²SCAN", "program": "dft", "known_error": "On oxides and halides in our tests, it missed measured formation enthalpies by 0.07 eV per atom and volumes by 1% on average. Its competing phases and elements may have used any of our builds. Put on one zero, their energies agreed within 0.13 meV per atom in nine of ten, but about one magnetic run in fifty ended in another state."}, "notes": ["A learned potential took the relaxation's first steps, and DFT finished it. No distortion of lower symmetry was looked for, except any that an order of spins or orbitals brings, so the crystal may be unstable against one.", "The values with spin–orbit coupling rest on a further run, with no atom moved. All the others leave it out. In our tests on four compounds of Pb, formation energies lay 0.12 eV per atom below measured enthalpies on average without the coupling, and 0.03 below with it.", "The hull is built from a list of measured and predicted phases of these elements, in the same method. Most of those were relaxed by a learned potential and then loosely by DFT, which in a few left the potential's cell as it was.", "Without spin–orbit coupling, which lowers free atoms of Tl, Pb, Bi and Po, the cohesive energy is too high.", "A label such as Ca1 counts that element's sites, in the structure's order.", "The formation energy is relative to fcc Ca, rhombohedral Bi, O₂ molecules and Cl₂ molecules.", "Our list of phases has no other structure of this formula, so none was compared.", "With spin–orbit coupling a gap in r²SCAN is usually too narrow, so it needn't be nearer the real one than the gap without."], "caution": "Some of these results are doubtful; see the notes after them.", "values": {"formation_energy_eV_per_atom": -2.604, "energy_above_hull_meV_per_atom": 0, "cohesive_energy_eV_per_atom": 4.7, "band_gap_eV": 4.61, "gap_is_direct": false, "least_direct_gap_eV": 4.63, "density_g_per_cm3": 4.03, "volume_Å3_per_atom": 19.93, "magnetic_order": "none", "formation_energy_with_spin_orbit_eV_per_atom": -2.568, "band_gap_with_spin_orbit_eV": 4.36, "least_direct_gap_with_spin_orbit_eV": 4.38, "dimensions_of_bonding": 3, "is_polar": false, "nearest_neighbours_Å": {"Bi–O": 2.09, "Ca–O": 2.25, "Ca–Cl": 2.73}, "neighbours": {"Ca1": "3 O (1 at 2.29 and 2 at 2.33 Å), 5 Cl (1 at 2.73, 2 at 3.22 and 2 at 3.53 Å) and 1 Bi at 3.35 Å [1 more Cl at 3.88 Å]", "Ca2": "3 O (1 at 2.25, 1 at 2.35 and 1 at 2.41 Å) and 4 Cl (2 at 2.86, 1 at 2.95 and 1 at 3.06 Å)", "Bi": "3 O at 2.09 Å and 2 Cl at 3.28 Å [BiO₃ trigonal pyramid; 2 more Cl at 3.60 Å]", "O1 and O2": "1 Bi at 2.09 Å and 3 Ca at 2.25 to 2.41 Å", "Cl1": "5 Ca (1 at 2.73, 2 at 2.86 and 2 at 3.06 Å)", "Cl2": "4 Ca at 2.86 to 3.53 Å and 1 Bi at 3.28 Å"}, "shortest_distances_of_other_pairs_Å": {"Ca–Ca": 3.61}, "lowest_mixture_of_other_formulas": [{"formula": "CaBiO2Cl", "space_group": "P2_1/m", "share_of_atoms": 0.5, "formation_energy_eV_per_atom": -2.236, "structure_is_from": "the Materials Project"}, {"formula": "Ca4OCl6", "space_group": "P6_3mc", "share_of_atoms": 0.367, "formation_energy_eV_per_atom": -2.849, "structure_is_from": "the Materials Project"}, {"formula": "CaO", "space_group": "Fm-3m", "share_of_atoms": 0.133, "formation_energy_eV_per_atom": -3.219, "structure_is_from": "the Materials Project"}], "energy_above_that_mixture_meV_per_atom": -13}, "structure": {"cell": {"a": 6.43, "b": 10.67, "c": 11.619}, "sites": [["Ca", "4c", 0.1445, 0.25, -0.0015], ["Ca", "8d", 0.1386, 0.0764, 0.6154], ["Bi", "4c", 0.111, 0.25, 0.3729], ["O", "4c", 0.2908, 0.25, 0.523], ["O", "8d", 0.0812, 0.6176, 0.5477], ["Cl", "4c", 0.345, 0.25, 0.7914], ["Cl", "8d", 0.0413, 0.5277, 0.8441]], "relaxed_in": "r²SCAN", "before_relaxation": {"source": "a calculated one from the Materials Cloud three-dimensional crystals database, as copied in the data set Massive Atomic Diversity", "space_group": "Pnma", "cell": {"a": 6.378, "b": 10.568, "c": 11.536}, "sites": [["Ca", "4c", 0.1465, 0.25, 0.0009], ["Ca", "8d", 0.1372, 0.077, 0.6158], ["Bi", "4c", 0.115, 0.25, 0.3716], ["O", "4c", 0.2937, 0.25, 0.5249], ["O", "8d", 0.0812, 0.6167, 0.5472], ["Cl", "4c", 0.3405, 0.25, 0.7919], ["Cl", "8d", 0.0382, 0.5325, 0.8417]]}}, "notes_on_the_results": {"notes": ["Through its 3 O and 5 Cl, Ca1 shares a face with 1 Bi, edges with 10 Ca and 1 Bi, and corners with 2 Ca and 2 Bi. Through its 3 O and 4 Cl, Ca2 shares a face with 1 Ca, edges with 7 Ca and 1 Bi, and corners with 3 Ca and 3 Bi. Through its 3 O and 2 Cl, Bi shares a face with 1 Ca, edges with 3 Ca, and corners with 8 Ca.", "The relaxed crystal is itself among the listed phases, one built by analogy with a form of Sr₃BiO₃Cl₃.", "No moments survive from a start with parallel spins.", "The band gap is indirect, from a point near k = (0.17, 0, 0) to a point near k = (0.12, 0.5, 0.5). The least direct gap lies at Γ. Here k is in the reciprocal axes of the conventional cell.", "Its band edges weren't searched for again with spin–orbit coupling, so its gap with that may be too wide.", "Without spin–orbit coupling, a wide gap in r²SCAN of an oxide of Bi is typically within about 10% of the measured edge of absorption."]}, "run_times": {"relaxation_and_ground_state": ["The learned potential PET-MAD, first guess at the structure, which DFT may not use (40 atoms): 23 s on 4 vCPUs (Intel Xeon).", "r²SCAN single point, 2 runs (40 atoms): 16 s (54 k-points) and 21 s (12 k-points, spin-polarised) on 16 vCPUs (AMD EPYC).", "r²SCAN single point (40 atoms, 12 k-points): 25 s on 4 vCPUs (AMD EPYC).", "r²SCAN relaxation (40 atoms, 12 k-points, 5 steps): 16 s on 16 vCPUs (AMD EPYC).", "r²SCAN single point with band energies, 3 runs (40 atoms, 12 k-points): from 13 s (bands at 7 k-points) to 38 s (bands at 48 k-points) on 16 vCPUs (AMD EPYC), summing to 69 s.", "r²SCAN+SOC single point with band energies (40 atoms, 12 k-points, bands at 14 k-points): 34 s on 16 vCPUs (AMD EPYC).", "Together these used 45 vCPU-minutes."]}}